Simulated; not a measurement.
{"formula": "HgP2", "space_group": "Pna2_1", "property": "point defect", "of": {"defect": "P vacancy", "site": ["P", "4a", 0.0082, 0.7289, 0.1547]}, "method": {"name": "r²SCAN supercell at one k-point, searched from several starting structures in PBEsol, corrected for its size, and set against HSE06's band edges", "program": "VASP 6.6.1, with our DFT code for the band edges and the permittivity, and pydefect 0.10.1 for the correction", "known_error": "This sort of defect wasn't checked systematically, but donors' levels deeper than 0.1 eV were 0.4 eV from measured ones on average, and anion vacancies' 0.6 eV; formation energies were 0.5 eV off for Schottky and Frenkel pairs, nearly all in halides, and a like calculation of neutral oxygen vacancies was 0.8 eV off."}, "notes": ["The remaining notes are on the crystal's structure and ground state.", "The gap in r²SCAN is typically 20 to 30% too narrow, by our tests."], "caution": "Some of these results are doubtful; see the notes after them.", "structure": {"cell": {"a": 9.863, "b": 5.447, "c": 5.154}, "sites": [["Hg", "4a", 0.1582, 0.1092, 0], ["P", "4a", 0.0082, 0.7289, 0.1547], ["P", "4a", 0.1195, 0.437, 0.3492]], "relaxed_in": "r²SCAN", "starting_structure": "a calculated one from the Open Quantum Materials Database"}, "values": {"host_band_gap_eV": 1.92, "stable_charges": [1, 0, -1], "further_charges_may_be_stable": true, "transition_levels": [{"charges": "+1/0", "above_valence_band_eV": 0.65, "below_conduction_band_eV": 1.27}, {"charges": "0/-1", "above_valence_band_eV": 0.86, "below_conduction_band_eV": 1.05}], "formation_energy_with_fermi_level_at_valence_band_top_eV": {"+3": 1.75, "+2": 1.33, "+1": 1.09, "0": 1.73, "-1": 2.6}, "formation_energy_with_fermi_level_in_mid_gap_eV": 1.64, "growth_for_these_energies": {"favours_the_defect": "most", "chemical_potentials_from_elements_at_0_K_eV": {"P": -0.01}, "in_equilibrium_with": ["elemental Hg"]}, "opposite_growth": {"chemical_potentials_from_elements_at_0_K_eV": {"P": 0.0}, "in_equilibrium_with": ["elemental P"], "adds_to_formation_energy_eV": 0.01}, "unpaired_electrons": {"+1": 0, "0": 1, "-1": 0}, "capture_of_a_carrier": {"charge_before": 0, "captures": "electron", "zero_phonon_line_eV": 1.05, "relaxation_energy_eV": 0.21, "mean_phonon_energy_meV": 22, "huang_rhys_factor": 9.2, "classical_barrier_to_nonradiative_capture_eV": 0.87, "emission_peak_if_radiative_eV": 0.85, "emission_width_at_300_K_eV": 0.25}}, "ground_state": {"method": "r²SCAN", "program": "our DFT code", "energy_above_hull_meV_per_atom": 0, "magnetic_order": "none"}, "notes_on_the_results": {"notes": ["Charges from +3 to −1 were calculated, in a supercell of 48 atoms whose images lie 10.9 Å apart. There, at one mean-value k-point, away from Γ, VASP relaxed 16 defect structures with PBEsol, and then, with r²SCAN, the best at each charge that the defect held. A relaxation stops, often at its first step in the second functional, once it is predicted to gain under 4 meV more in the first or 8 meV in the second, and that gain is counted. One that runs out of steps may have up to 50 meV left. The size correction (after Kumagai and Oba) uses a static permittivity of 14.2 to 16.3 by axis. Of two sites it is on the one that is lowest at a charge of +1, by 0.12 eV in PBEsol. Its other charges were started only there, and on another site its levels may differ.", "Aligned by the mean electrostatic potential, HSE06's valence-band top lies 0.25 eV below r²SCAN's, and its conduction-band bottom 0.20 eV above r²SCAN's, whose gap is 1.46 eV with the supercell's settings. These values leave out spin–orbit coupling, which widens the ground state's gap by 0.02 eV. Unless it is said below, a deep level stays put while those edges move, so its depth changes by that edge's shift.", "At a charge of +1, its 2 nearest P (at first 2.18 to 2.21 Å away) move about 0.45 Å inwards, and its nearest Hg (at first 2.58 Å away) moves about 0.5 Å outwards. At a charge of 0, with one unpaired electron and 45% of the atoms' spin on two P, its 2 nearest P (at first 2.18 to 2.21 Å away) move about 0.25 Å inwards, and its nearest Hg (at first 2.58 Å away) moves about 0.4 Å outwards. At a charge of −1, its 2 nearest P (at first 2.18 to 2.21 Å away) move about 0.3 Å inwards, and its nearest Hg (at first 2.58 Å away) moves about 0.35 Å outwards.", "At a charge of 0 the defect can capture an electron from the conduction-band bottom, which frees 1.05 eV. The atoms then move, by 5.7 amu^½ Å in mass-weighted distance, and give 0.21 eV to phonons, so the emission peaks at 0.85 eV. Of that relaxation, 0.03 eV is the correction for the cell's size, mostly for the ions' polarisation beyond it. The motion and its forces are only those within the cell. By the forces that set off that motion, the phonons' mean energy is 22 meV, and so the Huang–Rhys factor is 9.2. That makes the band 0.16 eV wide at half its height in the cold, and 0.25 eV at 300 K. The two states' parabolas cross 0.87 eV up, which is the classical barrier to capture without light. Any error in HSE06's gap passes into these energies. Stiff modes rule the phonons' mean energy, so the Huang–Rhys factor is a lower bound. In our tests in GaN, this method's emission peaks were 0.15 to 0.9 eV too low.", "A separate search, for the crystal's doping limits, found this defect lower, with a formation energy at the valence-band top of 4.12 eV at a charge of −2 and 5.56 eV at −3, though perhaps on another site. So a stable charge or a level may be missing or wrong here.", "At a charge of +3 and +2, where it isn't stable, the last carriers may be the band's own, which only so small a cell holds near the defect. The charge 0 is stable by only 0.11 eV, which is within this method's error, so it may not be stable at all."]}, "run_times": {"this_property": ["Our DFT code, r²SCAN single point (12 atoms, 36 k-points): 10 s on 4 vCPUs (AMD EPYC).", "Our DFT code, HSE06 single point with band energies (12 atoms, 64 k-points, bands at 4 k-points): 1.9 min on 16 vCPUs (AMD EPYC).", "Our DFT code, r²SCAN single point with band energies (12 atoms, 64 k-points, bands at 4 k-points): 13 s on 4 vCPUs (AMD EPYC).", "Our DFT code, r²SCAN DFPT Γ-point phonons, permittivity and Born charges with their ground state (12 atoms, 72 k-points, 196-point k-mesh for the density and further k-points of its own for the field's response): 87 s on 16 vCPUs (AMD EPYC).", "pydefect, finite-size charge corrections, 19 runs: 1 to 3 s each on 4 vCPUs, summing to 38 s.", "Its runs, timed or not, include those on the perfect crystal, and any on an element, but not those behind its hull of competing phases."]}}